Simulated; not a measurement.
{"formula": "Ba2Pd4ZnSn3", "space_group": "P-4m2", "property": "Bader charges", "method": {"name": "r²SCAN, with Bader's analysis of the density", "program": "our DFT code", "known_error": "In our tests on over 100 crystals, our DFT code's and VASP's mean charges of an element differed by 0.01 e in the median, and by about 0.3 e at most, in perchlorates, where our DFT code's match a calculation with all the electrons."}, "notes": ["Sites are numbered by element in the order of the structure's list, and are given only where an element's atoms differ by 0.05 e or more.", "A Bader charge is not an oxidation state: in a salt it's usually smaller, and in an alloy it also counts how the atoms share the space.", "Our own script averages the atoms' charges, and gives any maximum of the density on a bond between two like atoms of a non-metal or metalloid to those atoms.", "Electrons between the atoms, as in an electride, count as an atom's unless the density has a maximum there.", "The values leave out spin–orbit coupling."], "structure": {"cell": {"a": 4.729, "c": 10.634}, "sites": [["Ba", "2g", 0, 0.5, 0.2516], ["Pd", "1a", 0, 0, 0], ["Pd", "1b", 0.5, 0.5, 0], ["Pd", "2g", 0, 0.5, 0.6203], ["Zn", "1c", 0.5, 0.5, 0.5], ["Sn", "1d", 0, 0, 0.5], ["Sn", "2g", 0, 0.5, 0.879]], "relaxed_in": "r²SCAN", "starting_structure": "a calculated one from the Alexandria database"}, "values": {"mean_charges_e": {"Ba": 1.29, "Pd": -0.81, "Zn": 0.2, "Sn": 0.16}, "charges_of_unlike_sites_e": {"Pd1": -0.72, "Pd2": -0.73, "Pd3": -0.9, "Sn1": 0.11, "Sn2": 0.19}, "mean_basin_volumes_Å3": {"Ba": 26.1, "Pd": 24.0, "Zn": 17.6, "Sn": 24.0}}, "ground_state": {"method": "r²SCAN", "program": "our DFT code", "energy_above_hull_meV_per_atom": 46, "magnetic_order": "none"}, "run_times": {"this_property": ["Our DFT code, r²SCAN single point with Bader charges (10 atoms, 384 k-points): 39 s on 4 vCPUs (AMD EPYC)."]}}